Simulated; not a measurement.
{"formula": "AlTiVO6", "space_group": "P4_2nm", "property": "spin–orbit splittings at the band edges", "method": {"name": "r²SCAN with spin–orbit coupling", "program": "dft", "known_error": "In our tests on 11 semiconductors with no atom heavier than tellurium, r²SCAN's split-off energies were typically 5% under the measured ones (in Carrier and Wei, arXiv:cond-mat/0403409), while its gaps are usually too narrow, and its spin splittings have had only one test against measurement (Sakano et al., arXiv:1205.3005)."}, "notes": ["The bands, and so the gap, were made self-consistent with spin–orbit coupling, with no atom moved.", "Coordinates of k are in the reciprocal axes of the conventional cell.", "The remaining notes are on the crystal's structure and ground state.", "The gap in r²SCAN is typically 20 to 30% too narrow, by our tests."], "values": {"r²SCAN_gap_without_the_coupling_eV": 1.41, "r²SCAN_gap_with_the_coupling_eV": 1.41, "valence_top_at": "Γ", "conduction_bottom_at": "near k = (0.17, 0, 0)", "valence_spin_splitting_meV": 0, "valence_spin_splitting_coefficient_α_eV_Å": "under 0.05", "conduction_spin_splitting_meV": 3}, "structure": {"cell": {"a": 4.503, "c": 8.572}, "sites": [["Al", "2a", 0, 0, 0], ["Ti", "2a", 0, 0, 0.3281], ["V", "2a", 0, 0, 0.6637], ["O", "4c", 0.1987, 0.1987, 0.1665], ["O", "4c", 0.1911, 0.1911, 0.8356], ["O", "4c", 0.1971, 0.1971, 0.5141]], "relaxed_in": "r²SCAN", "starting_structure": "a guess, made by putting other elements into a known structure and scaling its cell"}, "ground_state": {"method": "r²SCAN", "program": "dft", "energy_above_hull_meV_per_atom": 76, "magnetic_order": "none"}, "notes_on_the_results": {"notes": ["Without the coupling, neither edge is a threefold level that lies clear of the other bands, so no split-off energy is given.", "Spins at the valence edge: the band's two branches lie within 1 meV of each other. Near Γ they have no splitting that is linear in k, or one with a coefficient under 0.05 eV Å.", "Spins at the conduction edge: the band's two branches lie 3.2 meV apart. The edge is a valley away from the k-points at which time reversal makes them meet, so it has no linear coefficient."]}, "run_times": {"this_property": ["r²SCAN+SOC single point with band energies (18 atoms, 75 k-points, with a search for the band edges over many further k-points): 26 s on 16 vCPUs (AMD EPYC)."]}}